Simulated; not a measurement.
{"formula": "Sr2ScNi9", "space_group": "R-3m", "property": "electric field gradients and quadrupole couplings", "method": {"name": "r²SCAN", "program": "our DFT code", "known_error": "In our tests on 74 crystals, none a known magnet or with a U, 83 quadrupole couplings lay typically 10% from the measured ones, but small ones can be far off, and in four salts with nearly degenerate d orbitals Fe's Mössbauer splittings were mostly 1.6 to 3 times too large."}, "notes": ["The gradients are for atoms at rest. Vzz is the tensor's principal value of largest size. A coupling is the size of eQVzz/h, for the isotope's tabulated quadrupole moment Q (Stone, IAEA, INDC(NDS)-0833, 2021). A site's number counts its element's sites in the structure's order.", "The gradients are those of the magnetic state, whose order, uneven filling of the orbitals or slight distortion can give a site a gradient or an asymmetry that the structure's symmetry forbids. Where it makes a site's atoms differ, the largest is given. An NQR line leaves out the hyperfine field of that order, which would split it.", "The remaining notes are on the crystal's structure and ground state.", "r²SCAN can give a metal moments that are too large, or that the real one lacks, and can choose the wrong order."], "caution": "Some of these results are doubtful; see the notes after them.", "structure": {"cell": {"a": 4.908, "c": 25.012}, "sites": [["Sr", "6c", 0, 0, 0.1392], ["Sc", "3a", 0, 0, 0], ["Ni", "3b", 0, 0, 0.5], ["Ni", "6c", 0, 0, 0.3325], ["Ni", "18h", 0.1653, 0.8347, 0.4094]], "relaxed_in": "r²SCAN", "starting_structure": "a calculated one from the Alexandria database"}, "values": {"sites": {"Sr": {"Vzz_1e21_V_per_m2": -2.89, "asymmetry": 0.0, "isotope": "87Sr", "quadrupole_coupling_size_MHz": 21.3, "highest_NQR_line_MHz": 3.55}, "Sc": {"Vzz_1e21_V_per_m2": 3.76, "asymmetry": 0.0, "Vzz_axis": "along c", "isotope": "45Sc", "quadrupole_coupling_size_MHz": 20.0, "highest_NQR_line_MHz": 4.29}, "Ni1": {"Vzz_1e21_V_per_m2": -4.23, "asymmetry": 0.0, "isotope": "61Ni", "quadrupole_coupling_size_MHz": 16.6, "highest_NQR_line_MHz": 8.29}, "Ni2": {"Vzz_1e21_V_per_m2": 1.46, "asymmetry": 0.0, "isotope": "61Ni", "quadrupole_coupling_size_MHz": 5.71, "highest_NQR_line_MHz": 2.86}, "Ni3": {"Vzz_1e21_V_per_m2": -1.68, "asymmetry": 0.55, "isotope": "61Ni", "quadrupole_coupling_size_MHz": 6.59, "highest_NQR_line_MHz": 3.45}}}, "ground_state": {"method": "r²SCAN", "program": "our DFT code", "energy_above_hull_meV_per_atom": 107, "magnetic_order": "ferromagnetic", "kind_of_order_is_decided_in_this_method": false}, "notes_on_the_results": {"notes": ["The gradient at Ni1, Ni2 and Ni3 is less sure than the known error says. In our repeats of gradients over 0.3 × 10²¹ V/m² that passed our other checks, our DFT code's and VASP's sizes differed by over a quarter at 17 of 48 sites of Ni and 12 of 44 of Ir, against 4% of all others.", "At Sr, Ni1, Ni2 and Ni3, a coarser mesh of k-points may change the gradient by up to a quarter, or by 0.04 × 10²¹ V/m² where it is small.", "The remaining notes are on the crystal's structure and ground state.", "The magnetic order is undecided, since the lowest states are too close to rank with confidence."]}, "run_times": {"this_property": ["Our DFT code, r²SCAN single point with electric field gradients, 2 runs (12 atoms, spin-polarised): 45 s (500 k-points) and 94 s (1,323 k-points) on 16 vCPUs (Intel Xeon)."]}}